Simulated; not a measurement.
{"film": "amorphous In–Ga–Zn oxide (In:Ga:Zn = 2:1:3)", "defect": "one added H", "method": "Plane-wave PAW DFT in VASP 6.6.1, with the potentials In_d, Ga_d_GW, Zn, O and H, at 450 eV, in a periodic amorphous cell of about 72 metal atoms, made self-consistent at the one k-point (¼, ¼, ¼). Each run begins with a rough one in PBEsol, which in a charged cell gives a BRMIX warning, as it starts from neutral atoms. Every run is a single point at a structure that r²SCAN relaxed in our DFT code, in a cell that a learned potential had quenched. A defect's structure is a minimum from a search about one site. It needn't be the lowest there, nor its charge the stable one. The cell has one defect for about 100 O, and a uniform background cancels any charge. Its O are matched to the perfect film's by the least movement, which also names any vacant site, and a distance from the defect is from the nearest of that site and its H. r²SCAN and LAK are meta-GGAs, and HSE06 is a screened hybrid. A quadrupole coupling, as NMR sees it, is C_Q = eQV_zz/h, where V_zz is the largest principal value in size of the electric field gradient at the nucleus, with the atoms at rest and no spin. η is that tensor's asymmetry, from 0 to 1, and near 1 the sign of C_Q means little. Q is 2.85783 for ²H, −25.58 for ¹⁷O, 772 for ¹¹⁵In, 107 for ⁷¹Ga and 122 for ⁶⁷Zn, in mb (Pyykkö, Mol. Phys. 116, 1328, 2018), the last good to 8%. The cores are frozen, so their polarisation is left out. The atoms described are any H, any hydroxyl's O, the nearest metal to any H on metal and, where electrons are trapped, the nearby metal or pair of metals whose spheres gain most s electrons in r²SCAN. Beside an H, those must also match the metals that hold the electrons in our DFT code. If that leaves no O or no metal, the most changed one is added, which is that within 4 Å whose 1s level the defect moves most, up or down. In, Ga and Zn count as bonded to O within 2.65, 2.35 and 2.5 Å, and to H within 2.45, 2.2 and 2.25, and H to O within 1.3.", "film's_making": "The film is modelled by 7 cubic, periodic and stoichiometric cells of 162 atoms, with no surface and no hydrogen of their own. A learned potential cooled each from a melt, at 10 K/ps from 1,900 to 700 K, at no pressure. 3 more of this film's cells were dropped for beginning to crystallise. r²SCAN relaxed the cells to zero pressure, though a cube keeps a shear stress of about 1 GPa, and aged them: it put a vacancy (neutral, and +2) or a proton at each O, or a hydride beside each metal atom, relaxed, undid that and relaxed again, and kept any form that was over 0.04 eV lower with no O–O or metal–metal bond. A wider search can still find lower ones. A sputtered or ALD film isn't made so, and its structure may differ.", "known_errors": "Against PySCF's r²SCAN with all electrons in 11 small molecules, the gradients at In, Ga and Zn were on average 10 to 12% too small with the usual potentials, and 2 to 4% with semicore ones, which free the next s and p shells. With either they were about 4% too small at O, and 3% too large at H. In four cells of amorphous InGaZnO₄, semicore potentials raised In's by 10%, Ga's by 9% and Zn's by 4%. No value here is corrected for that. In five defects' cells with the usual potentials, a cutoff of 600 eV or four k-points moved an element's in r²SCAN by under 1% on average. No larger cell was tried, and no second code has repeated a film.", "lab_check": "Against seven measured couplings of Zn, Ga and O in crystalline oxides and hydroxides, r²SCAN's median miss was 20%, which misses our bar of 15%, LAK's 20% and HSE06's 18%. r²SCAN's were 20 to 26% too small at three Ga, 43% at the one Zn, and up to 17% too large at three O. With semicore potentials, which we tried afterwards, its median miss was 18%. We found none at In or H, or in a film.", "series": "Quadrupole couplings: added H atoms in amorphous In–Ga–Zn oxide (In:Ga:Zn = 2:1:3)", "cell": {"name": "cell 6, site 121", "atoms_with_no_defect": "In24 Ga12 Zn36 O90", "side_Å": 12.56, "film's_density_g/cm³": 6.06}, "charge": "+1", "hydrogen_is": "a hydroxyl", "atoms_within_4_Å_of_the_defect_or_described_below,_by_their_numbers_in_this_cell,_xyz_in_Å": "H 162: 0.00 0.00 0.00; O 126: 0.32 0.40 0.83; O 103: 1.27 -1.49 -1.05; Zn 68: -0.63 2.22 0.78; O 84: -1.52 -0.76 -1.82; In 21: -0.88 -0.79 2.24; Zn 57: 0.30 -0.66 -2.55; In 1: 2.64 -0.29 0.23; O 133: -2.44 -0.01 1.10; Ga 31: 0.37 -2.94 -0.31; O 90: 2.45 1.70 -0.47; O 113: -0.35 -2.67 1.38; O 130: -1.11 2.63 -1.09; In 6: -1.93 1.31 -2.40; O 148: 0.09 1.12 -3.29; O 121: 2.57 -1.72 1.72; In 3: -3.37 -1.09 -0.36; In 2: 2.01 1.79 -2.53; O 122: 0.89 3.10 1.86; O 86: 0.63 -0.54 3.72; O 143: -0.96 1.49 3.54; O 97: -1.15 -3.65 -1.14", "about_this_form": ["The film doesn't go back once this defect is undone, so its changes include a lasting rearrangement."], "nuclei": [{"nucleus": "²H of atom 162", "is": "a hydroxyl's H", "neighbours_(and_how_many_O_each_metal_has)": "nearest O at 0.970 and 2.22 Å; its O has Zn at 2.05 Å (4 O), In at 2.20 Å (6 O), In at 2.50 Å (6 O)", "C_Q_MHz": {"r²SCAN": 0.288, "LAK": 0.288, "HSE06": 0.29}, "η": {"r²SCAN": 0.02, "LAK": 0.02, "HSE06": 0.02}}, {"nucleus": "¹⁷O of atom 126", "is": "a hydroxyl's O", "neighbours_(and_how_many_O_each_metal_has)": "Zn at 2.05 Å (4 O), In at 2.20 Å (6 O), In at 2.50 Å (6 O); H at 0.970 Å", "from_the_defect_Å": 0.97, "in_the_perfect_film": "Zn at 1.96 Å (4 O), In at 2.09 Å (5 O), In at 2.13 Å (6 O), In at 2.40 Å (6 O)", "moved_from_there_Å": 0.65, "in_the_perfect_film_in_r²SCAN": {"C_Q_MHz": 2.3, "η": 0.96}, "C_Q_MHz": {"r²SCAN": -6.13, "LAK": -6.51, "HSE06": -6.11}, "η": {"r²SCAN": 0.19, "LAK": 0.19, "HSE06": 0.17}}, {"nucleus": "¹¹⁵In of atom 21", "is": "the most changed metal within 4 Å", "neighbours": "O at 2.07, 2.14, 2.14, 2.20, 2.23 and 2.62 Å; nearest metal Zn at 2.86 Å", "from_the_defect_Å": 2.53, "in_the_perfect_film": "O at 2.08, 2.13, 2.15, 2.18, 2.25 and 2.59 Å; nearest metal Zn at 2.88 Å", "moved_from_there_Å": 0.1, "in_the_perfect_film_in_r²SCAN": {"C_Q_MHz": 160, "η": 0.95}, "C_Q_MHz": {"r²SCAN": -193, "LAK": -193, "HSE06": -203}, "η": {"r²SCAN": 0.47, "LAK": 0.45, "HSE06": 0.44}}], "other_atoms_within_4_Å": {"columns": "the atom (and its neighbours), its distance from the defect in Å, C_Q in MHz in the perfect film in r²SCAN, the same here in r²SCAN, LAK and HSE06, and η here in r²SCAN", "rows": ["O 103 (In2GaZn) 2.22 -3.27 -3.60 -3.52 -3.67 0.71", "Zn 68 (4 O) 2.43 29.1 23.2 23.6 23.3 0.35", "O 84 (In3Zn) 2.49 2.70 2.75 2.63 2.89 0.70", "Zn 57 (4 O) 2.65 17.7 22.4 22.7 22.6 0.45", "In 1 (6 O, was 5 O) 2.67 224 -265 -263 -279 0.84", "O 133 (In2Zn) 2.67 4.78 4.91 4.54 5.17 0.59", "Ga 31 (4 O) 2.98 10.0 -9.7 -9.7 -10.1 0.84", "O 90 (In2Zn2) 3.02 -2.94 -3.18 -3.06 -3.24 0.66", "O 113 (InGaZn) 3.02 5.09 5.06 4.79 5.22 0.32", "O 130 (In2Zn) 3.05 5.70 5.41 5.02 5.68 0.21", "In 6 (5 O) 3.34 -168 -162 -159 -171 0.35", "O 148 (In3Zn) 3.48 3.44 3.42 3.20 3.61 0.41", "O 121 (In2Ga) 3.54 5.47 5.31 4.98 5.56 0.41", "In 3 (6 O) 3.56 256 288 285 303 0.81", "In 2 (6 O) 3.69 177 214 212 222 0.33", "O 122 (InZn3) 3.72 3.86 3.21 3.06 3.34 0.52", "O 86 (In2GaZn) 3.82 4.04 3.60 3.41 3.72 0.76", "O 143 (In3Zn) 3.96 2.98 2.48 2.29 2.66 0.92", "O 97 (InGa2Zn) 3.99 3.25 2.97 2.80 3.13 0.83"]}, "run_times": ["r²SCAN ground state, with core levels and field gradients, in VASP, 2 runs (162 to 163 atoms): 576 to 612 s each on 16 vCPUs (Intel Xeon).", "LAK ground state, with core levels and field gradients, in VASP (163 atoms): 677 s on 16 vCPUs (AMD EPYC).", "HSE06 ground state, with core levels and field gradients, in VASP (163 atoms): 2,904 s on 16 vCPUs (AMD EPYC)."]}